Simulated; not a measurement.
{"fragment": "cyclo[C(C(CH2)(CH3))CH(O)CHC(CH2)CHCH]", "formula": "C10H11O", "face": "Ru(0001)", "about": "Part of a network of reactions for the thermal atomic layer deposition of Ru on itself. The slab was cut from the crystal at rev-vdW-DF2's lattice (a = 2.711, c = 4.276 Å), and is 6.4 Å thick, with its lowest 50% of atoms held. In rev-vdW-DF2's tests of this slab with Cl, CO and an adatom, a finer k-mesh than the energies' moved an energy of adsorption by up to 0.01 eV (0.5%), a wider cell (where the site was the same) by 0.01 eV (0.6%), and more held layers by 0.07 eV (3.3%), where the percentages are of those energies' mean size.", "method": "Plane-wave PAW DFT. rev-vdW-DF2 made the structures and vibrations, from starts that learned potentials proposed, and r²SCAN+rVV10, optB88-vdW and RPBE are single points on those structures. optB88-vdW is close kin to rev-vdW-DF2, so their agreement shows little, and RPBE has no dispersion, so it binds large fragments too weakly. A star marks what is adsorbed. Each fragment is alone in its cell on a clean face, where a film that grows is crowded and rough. Energies are electronic, with no zero-point energy unless they say so. The slab is Ru100, with its lowest 50 atoms held, in a cell of 1.59 nm² by 25 Å, with a dipole correction. Its k-mesh is 2×2 shifted for structures and 3×3 shifted for energies, which are extrapolated from a Gaussian smearing of 0.2 eV. Each energy had a search for lower electronic states. rev-vdW-DF2's also tested for a magnet, and the other methods have spin only where it found one. Free molecules and solids were relaxed in rev-vdW-DF2 too, in cells and meshes of their own, and each method has one cutoff for them and the slab. Atoms count as bonded within 1.22 times the sum of their covalent radii plus 0.1 Å, and hollows of different stacking aren't told apart. Wavenumbers are with the slab held still, so by the reduced mass the stretch of a bond to one of its atoms is too low, by up to about half where that atom is much the lighter.", "search": "The learned potential PET-MAD relaxed 112 starts, which were made by docking it at random sites. It then tried 96 changes to the lowest. Another learned potential relaxed 144 more starts. DFT relaxed 2 of the proposed structures.", "known_errors": ["Against 9 binding energies of H, O and small molecules on Ru, Rh and Ir, derived from measurements, the mean absolute error was 0.33 eV (29% of the mean size) in rev-vdW-DF2, 0.49 (43%) in r²SCAN+rVV10, 0.33 (29%) in optB88-vdW and 0.29 (25%) in RPBE. In rev-vdW-DF2, all of them were too strong. RPBE's error is mostly that of NH₃ and two alkanes, which it binds too weakly or not at all. In rev-vdW-DF2, 7 differences between them of over 0.2 eV (0.61 on average) were 25% off, and 100% had the right sign. So rev-vdW-DF2 missed our pass mark (0.2 eV and 25%, with differences under 50% off and 85% right in sign). Trends between faces are barely tested. No measured case had a halogen, a precursor or a large ligand, or was on Mo or a compound.", "A random 75 early fragments were searched again, about three times as hard and from another seed. In rev-vdW-DF2 that found a state over 0.1 eV lower (3% of a mean formation energy) in 6 of them, by at most 0.8 eV. The larger ones among them had had about 50 to 65 starts on PET-MAD, where later ones have 112."], "first_starts_that_became_something_else_on_PET-MAD": {"cyclo[C(C(CH2)(CH3))C(O)CHC(CH2)CHCH]* + H*": 24, "cyclo[C(C(CH2)(CH3))CH(CHO)C(CH2)CHCH]*": 10, "cyclo[C(C(CH2)(CH3))(CHO)CHC(CH2)CHCH]*": 2, "[CH2][C]([CH3])[C]1[CH][CH][C]([CH2])[CH]2[O][CH]12*": 2, "others": 10}, "formation_energy_eV": {"reaction": "10 CH4(g) + H2O(g) → cyclo[C(C(CH2)(CH3))CH(O)CHC(CH2)CHCH]* + 15.5 H2(g)", "rev-vdW-DF2": 7.09, "r²SCAN+rVV10": 7.96, "optB88-vdW": 7.25, "RPBE": 11.7, "range": "4.61 eV, 54% of their mean size (0.87 eV without RPBE)", "signs": "agree"}, "in_rev-vdW-DF2": {"bonded": "C to 1 Ru (×7); H to 1 Ru; O to 1 Ru", "bonds_to_the_slab_Å": {"C1–Ru(s)": [2.18], "C5–Ru(s)": [2.17], "C7–Ru(s)": [2.38], "C9–Ru(s)": [2.15], "C10–Ru(s)": [2.54], "C11–Ru(s)": [2.22], "H15–Ru(s)": [1.96], "O20–Ru(s)": [1.99], "C21–Ru(s)": [2.15]}, "own_bonds_Å": {"C1–C4": 1.45, "C4–C5": 1.45, "C5–C7": 1.45, "C7–C9": 1.45, "C9–C10": 1.47, "C10–C11": 1.43, "C10–C14": 1.51, "C14–H15": 1.15, "C9–C18": 1.54, "C18–O20": 1.42, "C4–C21": 1.45, "C18–C21": 1.53}, "bader_charge_e": -1.02, "bader_charges_e": {"C1": -0.15, "C4": -0.06, "C5": -0.12, "C7": -0.12, "C9": -0.11, "C10": -0.07, "C11": -0.15, "C14": -0.04, "C18": 0.55, "O20": -0.96, "C21": -0.14}, "work_function_eV": {"clean": 5.29, "with_it": 4.45}, "d_band_centre_of_the_bonded_atoms_when_clean_eV": -1.46, "largest_move_of_a_slab_atom_Å": 0.08, "wavenumbers_cm-1": "90 111 122 194 240 279 308 312 338 342 347 367 397 421 442 465 481 493 521 559 608 619 663 673 719 755 763 836 854 864 899 908 932 952 956 976 987 1017 1054 1080 1159 1193 1222 1248 1256 1280 1283 1325 1344 1380 1384 1389 1417 1418 1502 2401 2790 2921 2954 2974 2985 3017 3041 3046 3049 3108", "poses_and_their_eV_above_it_on_the_structures_mesh": [["C to 1 Ru (×7); H to 1 Ru; O to 1 Ru", 0.0], ["C to 1 Ru (×6); C to 2 Ru; H to 1 Ru; O to 1 Ru", 0.08]], "structure_Å": "C1 0.00 0.00 2.22; H2 -0.88 -0.50 2.64; H3 0.95 -0.38 2.62; C4 -0.09 1.45 2.15; C5 1.11 2.26 2.16; H6 2.01 1.84 2.64; C7 1.00 3.70 2.09; H8 1.92 4.26 2.31; C9 -0.27 4.41 2.14; C10 -0.29 5.88 2.22; C11 -1.49 6.65 2.29; H12 -1.39 7.66 2.71; H13 -2.43 6.14 2.52; C14 0.98 6.60 2.58; H15 1.89 6.48 1.89; H16 0.81 7.67 2.74; H17 1.41 6.17 3.51; C18 -1.51 3.59 2.53; H19 -1.62 3.66 3.64; O20 -2.70 4.11 1.98; C21 -1.37 2.12 2.13; H22 -2.21 1.52 2.51; Ru(s) 0.04 -0.31 0.06; Ru(s) 1.41 2.06 0.02; Ru(s) 0.04 4.39 0.01; Ru(s) -1.33 6.76 0.08; Ru(s) 1.44 6.77 0.01; Ru(s) -2.69 4.37 0.02; Ru(s) -1.34 2.03 -0.02"}, "run_times": ["a search for a fragment's poses with the learned potential PET-MAD (122 atoms): 1,087 s on 16 vCPUs (AMD EPYC).", "relaxations with a learned potential, and not DFT (122 atoms): 16 s on one shared H100.", "rev-vdW-DF2 relaxation of a slab, 3 runs (100 to 122 atoms): 82 to 438 s each on 16 vCPUs (AMD EPYC).", "rev-vdW-DF2 single point on a slab, with a search for lower electronic states, 4 runs (100 to 122 atoms): 47 to 1,817 s each on 16 vCPUs (AMD EPYC).", "r²SCAN+rVV10 single point on a slab, with a search for lower electronic states, 2 runs (100 to 122 atoms): 266 to 467 s each on 16 vCPUs (AMD EPYC).", "optB88-vdW single point on a slab, with a search for lower electronic states, 2 runs (100 to 122 atoms): 78 to 170 s each on 16 vCPUs (AMD EPYC).", "RPBE single point on a slab, with a search for lower electronic states, 2 runs (100 to 122 atoms): 54 to 155 s each on 16 vCPUs (AMD EPYC).", "rev-vdW-DF2 force constants of an adsorbate by finite differences in the DFT code, 4 runs (122 atoms): 1,043 to 2,339 s each on 16 vCPUs (AMD EPYC)."]}